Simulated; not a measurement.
{"formula": "WO3", "space_group": "P-42_1m", "property": "Seebeck coefficient against doping and temperature", "of": {"carriers": "holes"}, "method": {"name": "Boltzmann equation at a constant relaxation time, on r²SCAN's bands with spin–orbit coupling", "program": "The DFT code and BoltzTraP2 26.3.1"}, "notes": ["BoltzTraP2 interpolated the bands from 184 k-points that symmetry leaves distinct, and misses further points near the edges by about 1 meV.", "Each mass is that of one parabolic band with as many holes and the same conductivity or Seebeck coefficient.", "While one sign of carrier conducts, the coefficient depends on how the relaxation time changes with energy, and not on its length. The second set of values has scattering in proportion to the density of states, which in doped crystals missed measurements by more, nearly always falling short, and sometimes had the wrong sign.", "Doping only moves the Fermi level in the static crystal's bands, which is crude at 10²¹ per cm³. Phonon drag and polarons are left out, and whether the crystal can be so doped or so heated isn't calculated.", "The remaining notes are on the crystal's structure and ground state.", "The gap in r²SCAN is typically 20 to 30% too narrow, by our tests."], "caution": "Some of these results are doubtful; see the notes after them.", "structure": {"cell": {"a": 7.563, "c": 3.901}, "sites": [["W", "4e", 0.2309, 0.7309, 0.0599], ["O", "4e", 0.2437, 0.7437, 0.5093], ["O", "8f", 0.0057, 0.2509, 0.005]], "relaxed_in": "r²SCAN", "starting_structure": "a calculated one from the Materials Project"}, "values": {"net_doping_per_cm3": [1e+18, 1e+19, 1e+20, 1e+21], "seebeck_coefficient_microvolt_per_K": {"300 K": [666, 468, 270, 83], "600 K": [742, 544, 346, 163], "900 K": [798, 602, 405, 218]}, "seebeck_coefficient_with_scattering_by_density_of_states_microvolt_per_K": {"300 K": [657, 459, 262, 68], "600 K": [709, 510, 312, 112], "900 K": [734, 549, 351, 157]}, "seebeck_coefficient_by_axis_microvolt_per_K": {"a": {"300 K": [666, 467, 269, 81], "600 K": [733, 535, 337, 149], "900 K": [781, 585, 388, 198]}, "c": {"300 K": [1056, 871, 700, 506], "600 K": [1041, 843, 640, 388], "900 K": [982, 784, 583, 360]}}, "conductivity_over_relaxation_time_1e18_per_ohm_m_s": {"300 K": [0.017, 0.17, 1.7, 17], "600 K": [0.016, 0.16, 1.6, 16], "900 K": [0.016, 0.16, 1.6, 15]}, "conductivity_over_relaxation_time_by_axis_1e18_per_ohm_m_s": {"a": {"300 K": [0.025, 0.25, 2.5, 25], "600 K": [0.024, 0.24, 2.4, 22], "900 K": [0.022, 0.22, 2.1, 20]}, "c": {"300 K": [5.5e-05, 0.00056, 0.0061, 0.29], "600 K": [0.0014, 0.014, 0.15, 2.8], "900 K": [0.0041, 0.041, 0.42, 5.6]}}, "undoped_seebeck_coefficient_microvolt_per_K": {"900 K": -569}, "undoped_seebeck_coefficient_with_scattering_by_density_of_states_microvolt_per_K": {"900 K": -875}, "undoped_seebeck_coefficient_by_axis_microvolt_per_K": {"a": {"900 K": -599}, "c": {"900 K": 870}}, "undoped_conductivity_over_relaxation_time_1e18_per_ohm_m_s": {"900 K": 0.0013}, "undoped_conductivity_over_relaxation_time_by_axis_1e18_per_ohm_m_s": {"a": {"900 K": 0.0019}, "c": {"900 K": 7.7e-05}}, "undoped_carriers_of_each_sign_per_cm3": {"900 K": 1.6e+16}, "fermi_level_below_the_valence_band_top_eV": {"300 K": [-0.14, -0.08, -0.02, 0.09], "600 K": [-0.33, -0.21, -0.09, 0.06], "900 K": [-0.54, -0.36, -0.18, 0.02]}, "conductivity_mass_in_electron_masses": {"300 K": [1.7, 1.7, 1.7, 1.7], "600 K": [1.7, 1.7, 1.7, 1.8], "900 K": [1.8, 1.8, 1.8, 1.8]}, "seebeck_mass_in_electron_masses": {"300 K": [3.8, 3.8, 3.7, 2.9], "600 K": [3.4, 3.4, 3.4, 3.4], "900 K": [3.6, 3.6, 3.6, 3.7]}, "highest_power_factor_over_relaxation_time_1e10_W_per_m_K2_s": {"300 K": 16, "600 K": 42, "900 K": 73}, "doping_at_that_power_factor_per_cm3": {"300 K": 3e+20, "600 K": 1e+21, "900 K": 1e+21}, "seebeck_coefficient_at_that_power_factor_microvolt_per_K": {"300 K": 165, "600 K": 163, "900 K": 218}, "gap_of_these_bands_eV": 1.56}, "ground_state": {"method": "r²SCAN", "program": "dft", "energy_above_hull_meV_per_atom": 0, "magnetic_order": "none"}, "notes_on_the_results": {"notes": ["The bands have a gap of 1.56 eV, against a gap of 1.63 eV without spin–orbit coupling.", "Within 0.3 eV of their top, the valence bands have maxima at Z (one valley), at Z (one valley, 0.17 eV lower), at Z (one valley, shared by 2 bands, 0.20 eV lower) and at Z (one valley, 0.22 eV lower). Valleys with a barrier of under 15 meV between them count as one.", "At 900 K and light doping, the undoped crystal's own electrons and holes shrink the second set's values, which then hang on the gap.", "The undoped values hang on the gap, and the coefficient above all on the assumption that electrons and holes have the same relaxation time. At 900 K they hold only for a perfect crystal, since a real one's defects can outnumber so few carriers. At 900 K the coefficient can be tens of μV/K off, since the sums count no state over 18 kT from the Fermi level. At 300 and 600 K the gap is too wide for the sums to give them.", "The values without an axis are for grains of all orientations side by side. It can conduct under 5% as well along c as it does at best, so the coefficient there is of little use.", "The highest power factor is sought among the dopings of 10¹⁷ to 10²¹ per cm³ that give the coefficient the carriers' own sign, and leave the Fermi level within 0.5 eV of the gap. At 600 and 900 K it is still rising at one of those limits."], "on_the_method": {"known_error": "In our only tests with gaps over 1 eV in r²SCAN, on three oxides and TiCoSb, whose gaps reach 2.2 eV, it fell short of all 14 measured coefficients, typically by a third."}}, "run_times": {"this_property": ["r²SCAN+SOC single point with band energies, 3 runs (16 atoms, 54 k-points): from 20 s (bands at 30 k-points) to 43 s (bands at 95 k-points) on 16 vCPUs (AMD EPYC), summing to 97 s.", "BoltzTraP2, band interpolation and Boltzmann transport (16 atoms, 34 bands, 184 irreducible k-points): 6 s on 4 vCPUs (AMD EPYC).", "BoltzTraP2, band interpolation and search for valleys (16 atoms, 34 bands, 184 irreducible k-points): 3 s on 4 vCPUs (AMD EPYC).", "Together these used 26 vCPU-minutes."]}}